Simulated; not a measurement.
{"formula": "Li2CeMgSe4", "space_group": "P2/m", "property": "phonon spectrum", "method": {"name": "harmonic phonons by finite displacements in r²SCAN", "program": "The DFT code for the forces and phonopy 4.13 for the interpolation, with our own scripts for the force constants and sums", "known_error": "In our tests of r²SCAN on insulators without moments, the highest optical frequency at Γ, without any longitudinal shift, was typically 1.3% from the measured one (91 crystals) and the entropy at 298 K 1.2% (62), with nine in ten within about 6 and 4%, but one soft polar mode was 30% too low."}, "notes": ["The force constants are from frozen waves at 8 distinct wavevectors, on a superlattice that is at least 8 Å across.", "The LO–TO splitting is from Born charges and ε∞ found by perturbation theory with r²SCAN.", "The optical frequencies at Γ are without the shift of the longitudinal modes.", "On a superlattice under 10 Å across the displacements may be off by 5% or more, since it has few of the long waves on which they rest.", "The sums over the modes are given whether or not the crystal survives to each temperature, and leave out anharmonicity and thermal expansion.", "An instability between the calculated wavevectors could be missed, as could a weak one to a uniform strain.", "The Debye temperature is that of a Debye spectrum with the same mean frequency, and can lie far from the usual one, which rests on the sound waves.", "The dispersion's lines are in the reciprocal axes of the conventional cell, and run from Γ up to the wave that doubles the primitive cell. A point with * is interpolated, which is least sure for the lowest branches, and can make a real mode imaginary. At ζ = 0 the longitudinal modes have their shift for that direction. On a superlattice under 10 Å across, a low mode with * can be off by half or more, as one was in our test of HfVGe.", "Wavevectors q are in the reciprocal axes of the conventional cell.", "The remaining notes are on the crystal's structure and ground state.", "r²SCAN leaves the 4f electron of trivalent Ce at the Fermi level, which can make an insulator a metal. A partly filled 4f shell has several states in r²SCAN, and a calculation can end in one that is up to 0.1 eV per atom above the lowest."], "caution": "The crystal's structure or ground state is in some doubt; see the notes after the results.", "structure": {"cell": {"a": 6.824, "b": 4.065, "c": 6.819, "beta": 109.16}, "sites": [["Li", "1a", 0, 0, 0], ["Li", "1f", 0, 0.5, 0.5], ["Ce", "1e", 0.5, 0.5, 0], ["Mg", "1g", 0.5, 0, 0.5], ["Se", "2m", 0.2457, 0, 0.7454], ["Se", "2n", 0.2578, 0.5, 0.2612]], "relaxed_in": "r²SCAN", "starting_structure": "a calculated one from the Alexandria database"}, "values": {"has_imaginary_modes": false, "highest_frequency_cm-1": 315, "optical_frequencies_at_gamma_cm-1": [73, 82, 82, 85, 98, 116, 130, 137, 138, 143, 143, 162, 163, 173, 181, 183, 191, 196, 214, 274, 277], "highest_longitudinal_frequency_at_gamma_cm-1": 315, "frequencies_at_zone_boundary_cm-1": {"q = (1/2, 0, 0)": [35, 38, 68, 80, 82, 83, 90, 106, 109, 127, 130, 133, 152, 160, 163, 170, 171, 180, 182, 210, 221, 223, 253, 313], "q = (0, 0, 1/2)": [46, 46, 60, 65, 79, 86, 98, 104, 116, 123, 123, 141, 152, 153, 161, 171, 180, 181, 188, 195, 228, 228, 256, 296], "q = (1/2, 0, 1/2)": [50, 50, 62, 70, 74, 83, 97, 112, 113, 130, 134, 137, 141, 150, 168, 172, 174, 183, 194, 201, 219, 233, 238, 267], "q = (1/2, 1/2, 0)": [57, 78, 80, 90, 95, 100, 103, 116, 127, 143, 145, 146, 148, 159, 163, 168, 182, 183, 191, 200, 208, 221, 231, 242], "q = (1/2, 1/2, 1/2)": [59, 65, 79, 82, 83, 86, 108, 117, 134, 135, 137, 141, 142, 158, 164, 166, 172, 184, 184, 194, 203, 206, 273, 276], "q = (0, 1/2, 1/2)": [65, 75, 86, 86, 93, 99, 110, 114, 126, 132, 139, 152, 156, 165, 166, 167, 170, 175, 192, 198, 220, 224, 229, 239], "q = (0, 1/2, 0)": [66, 77, 84, 91, 106, 107, 108, 113, 127, 131, 136, 144, 156, 157, 164, 173, 179, 185, 197, 197, 207, 227, 233, 238]}, "dispersion_cm-1": {"(ζ, 0, 0)": {"ζ = 0": [0, 0, 0, 74, 82, 82, 85, 101, 116, 130, 138, 143, 143, 149, 162, 169, 173, 181, 183, 194, 213, 249, 274, 315], "ζ = 1/8*": [13, 14, 24, 76, 81, 83, 85, 101, 115, 129, 137, 142, 145, 152, 162, 169, 173, 181, 182, 194, 214, 249, 271, 314], "ζ = 1/4*": [24, 26, 46, 80, 81, 83, 85, 101, 113, 127, 135, 138, 148, 158, 164, 167, 172, 180, 181, 196, 215, 247, 261, 314], "ζ = 3/8*": [32, 35, 62, 80, 82, 84, 87, 104, 110, 127, 132, 134, 151, 159, 165, 168, 171, 180, 181, 203, 216, 238, 254, 313], "ζ = 1/2": [35, 38, 68, 80, 82, 83, 90, 106, 109, 127, 130, 133, 152, 160, 163, 170, 171, 180, 182, 210, 221, 223, 253, 313]}, "(0, ζ, 0)": {"ζ = 0": [0, 0, 0, 73, 82, 82, 85, 98, 128, 130, 137, 138, 143, 150, 162, 163, 177, 181, 191, 196, 214, 266, 274, 277], "ζ = 1/8*": [21, 26, 46, 73, 86, 87, 91, 99, 126, 130, 138, 141, 142, 156, 160, 163, 179, 181, 191, 196, 213, 264, 265, 270], "ζ = 1/4*": [42, 50, 75, 84, 92, 94, 103, 103, 129, 132, 136, 139, 149, 157, 164, 167, 174, 191, 194, 196, 211, 239, 254, 258], "ζ = 3/8*": [59, 68, 80, 92, 102, 104, 107, 111, 129, 132, 134, 142, 155, 156, 163, 172, 176, 193, 193, 206, 213, 213, 238, 248], "ζ = 1/2": [66, 77, 84, 91, 106, 107, 108, 113, 127, 131, 136, 144, 156, 157, 164, 173, 179, 185, 197, 197, 207, 227, 233, 238]}, "(0, 0, ζ)": {"ζ = 0": [0, 0, 0, 73, 82, 82, 85, 98, 116, 130, 138, 143, 143, 145, 162, 173, 181, 183, 183, 191, 210, 254, 277, 298], "ζ = 1/8*": [13, 15, 26, 73, 79, 84, 88, 98, 116, 129, 137, 141, 145, 150, 161, 173, 178, 182, 185, 191, 211, 255, 273, 298], "ζ = 1/4*": [26, 29, 50, 71, 74, 85, 94, 97, 116, 126, 135, 138, 148, 155, 164, 172, 173, 182, 188, 192, 212, 255, 262, 297], "ζ = 3/8*": [39, 41, 65, 69, 70, 86, 97, 101, 116, 124, 128, 140, 151, 154, 165, 171, 176, 180, 189, 194, 216, 245, 256, 297], "ζ = 1/2": [46, 46, 60, 65, 79, 86, 98, 104, 116, 123, 123, 141, 152, 153, 161, 171, 180, 181, 188, 195, 228, 228, 256, 296]}}, "density_of_states": {"bin_width_cm-1": 20, "percent_of_modes": [0, 1, 5, 9, 12, 8, 13, 10, 15, 10, 7, 4, 4, 2, 1, 0]}, "mean_frequency_cm-1": 147, "mean_frequency_by_element_cm-1": {"Li": 189, "Ce": 125, "Mg": 183, "Se": 122}, "debye_temperature_of_the_mean_frequency_K": 282, "widest_gap_cm-1": 0, "zero_point_energy_meV_per_atom": 27.3, "vibrational_free_energy_meV_per_atom": {"50 K": 27, "100 K": 22, "200 K": 1, "298 K": -32, "600 K": -176, "1000 K": -426}, "vibrational_entropy_J_per_K_mol_atoms": {"50 K": 4.2, "100 K": 13.2, "200 K": 27.2, "298 K": 36.5, "600 K": 53.5, "1000 K": 66.1}, "isochoric_heat_capacity_J_per_K_mol_atoms": {"50 K": 8.5, "100 K": 17.2, "200 K": 22.5, "298 K": 23.8, "600 K": 24.6, "1000 K": 24.8}, "isochoric_specific_heat_at_298_K_J_per_g_K": 0.385, "mean_on_site_force_constant_N_per_m": {"Li": 16, "Ce": 165, "Mg": 52, "Se": 79}, "rms_displacement_along_one_axis_at_298_K_Å": {"Li": 0.2, "Ce": 0.095, "Mg": 0.123, "Se": 0.105}, "rms_displacement_along_one_axis_at_0_K_Å": {"Li": 0.118, "Ce": 0.037, "Mg": 0.066, "Se": 0.045}, "rms_displacement_by_axis_at_298_K_Å": {"Li": {"a": 0.173, "b": 0.225, "c": 0.189}, "Ce": {"a": 0.104, "b": 0.082, "c": 0.095}, "Mg": {"a": 0.131, "b": 0.121, "c": 0.11}, "Se": {"a": 0.104, "b": 0.105, "c": 0.103}}}, "ground_state": {"method": "r²SCAN", "program": "dft", "energy_above_hull_meV_per_atom": 37, "magnetic_order": "none"}, "notes_on_the_results": {"notes": ["The zone's boundary is listed only where a wave doubles the cell. The softest mode there has 61% of its kinetic energy on Se and 35% on Ce, and moves the atoms mostly along b. Ce moves furthest.", "The spectrum has no gap wider than 6 cm⁻¹.", "The remaining notes are on the crystal's structure and ground state.", "At its size, the gap in r²SCAN is typically 20 to 40% too narrow, by our tests, and can be under half the real one.", "Its Ce comes out tetravalent, with no moment, which is doubtful in a compound without N, O, F or Cl: in our tests Ce was trivalent in all 30 such compounds that had a gap and a measured structure, though most of their formulas ask for that. So the real crystal, if it exists, may have moments on Ce, and then a narrower gap or none, whatever the method's usual error."]}, "run_times": {"this_property": ["r²SCAN single point (8 atoms, 360 k-points): 21 s on 4 vCPUs (Intel Xeon).", "r²SCAN single point, 77 runs: from 8 s (8 atoms, 360 k-points) to 98 s (16 atoms, 180 k-points) on 16 vCPUs, summing to 43 min.", "r²SCAN DFPT permittivity and Born charges with their ground state (8 atoms, 120 k-points, 480-point k-mesh for the field's response in a reduced basis, 800-point k-mesh for the sum of the electric susceptibility): 1.7 min on 16 vCPUs (AMD EPYC).", "phonopy, phonon spectrum and thermal properties from given force constants (8 atoms): 2 s on 4 vCPUs (AMD EPYC).", "phonopy, phonon density of states from given force constants (8 atoms): 2 s on 4 vCPUs (AMD EPYC).", "phonopy, phonon dispersion from given force constants (8 atoms): 2 s on 4 vCPUs (AMD EPYC).", "Together these used 12 vCPU-hours."]}}